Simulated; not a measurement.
{"formula": "SrCu2Zn", "space_group": "R3m", "property": "Bader charges", "method": {"name": "r²SCAN, with Bader's analysis of the density", "program": "our DFT code", "known_error": "In our tests on over 100 crystals, our DFT code's and VASP's mean charges of an element differed by 0.01 e in the median, and by about 0.3 e at most, in perchlorates, where our DFT code's match a calculation with all the electrons."}, "notes": ["Sites are numbered by element in the order of the structure's list, and are given only where an element's atoms differ by 0.05 e or more.", "A Bader charge is not an oxidation state: in a salt it's usually smaller, and in an alloy it also counts how the atoms share the space.", "Our own script averages the atoms' charges, and gives any maximum of the density on a bond between two like atoms of a non-metal or metalloid to those atoms.", "Electrons between the atoms, as in an electride, count as an atom's unless the density has a maximum there."], "structure": {"cell": {"a": 4.23, "c": 16.002}, "sites": [["Sr", "3a", 0, 0, 0], ["Cu", "3a", 0, 0, 0.1903], ["Cu", "3a", 0, 0, 0.5046], ["Zn", "3a", 0, 0, 0.8099]], "relaxed_in": "r²SCAN", "starting_structure": "a calculated one from the Alexandria database"}, "values": {"mean_charges_e": {"Sr": 1.34, "Cu": -0.51, "Zn": -0.33}, "charges_of_unlike_sites_e": {"Cu1": -0.54, "Cu2": -0.47}, "mean_basin_volumes_Å3": {"Sr": 21.7, "Cu": 20.2, "Zn": 20.6}}, "ground_state": {"method": "r²SCAN", "program": "our DFT code", "energy_above_hull_meV_per_atom": 24, "magnetic_order": "none"}, "notes_on_the_results": {"notes": ["The remaining notes are on the crystal's structure and ground state.", "The crystal lies 24 meV per atom above another structure of this formula, one from OQMD in space group R-3m."]}, "run_times": {"this_property": ["Our DFT code, r²SCAN single point with Bader charges (4 atoms, 2,560 k-points): 46 s on 4 vCPUs (Intel Xeon)."]}}